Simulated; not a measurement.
{"film": "amorphous In–Ga–Zn oxide (In:Ga:Zn = 3:1:1)", "defect": "one added H", "series": "Added H atoms in amorphous In–Ga–Zn oxide (In:Ga:Zn = 3:1:1), from site to site", "method": "Plane-wave PAW DFT in our DFT code, at the one k-point (¼, ¼, ¼) and at the film's own fixed lattice. r²SCAN found the structures, with the middle of a smooth cutoff at 330 eV in the searches and then at 540 eV. HSE06, DD-PBE0 and HISS are single points at those structures, at 510 eV. DD-PBE0 has 1/ε∞ = 0.26 of exact exchange, by the film's calculated ε∞, and HISS is a double range-separated hybrid. An even number of electrons was relaxed without spin, and then tested for a lower magnetic state in r²SCAN, but in the hybrids only at saddles with a narrow gap. \"HSE06, relaxed\" is no single point, but has each structure converged again in HSE06. At each charge DFT relaxed starting structures about the site, and for a full shell that stayed there a learned potential proposed more. The lowest form at the site was taken, which needn't be the lowest in the cell. Where hops were searched, it then settled, step by step, into any lower minimum that it reaches with its electrons kept, either over less than 0.2 eV or, if that minimum is no hop away, by a way no higher than its lowest hop. Values are for the settled form unless they say otherwise. H was searched throughout one sphere, of radius 3.5 Å about an O, so its forms lie at different places. At +1 it's a hydroxyl. At −1 it was searched as H⁻ on metal, and separately as a hydroxyl beside two electrons that metals trap within 4.2 Å of the H, and a level takes the lower of those in each method unless it says otherwise. That second search mostly began by drawing two metals together as the O between them made way. It had no learned potential, hops or settling, so how fast its form arises is unknown, and charge 0 wasn't started from it. A hop moves an O or H by over 1.5 Å to another site, or changes what an H is bonded to. It keeps any trapped electrons at every minimum and saddle on its way, and in r²SCAN has a barrier back of at least 0.15 eV. Its barrier is r²SCAN's highest saddle over the start, with no zero-point energy or correction for images. Where it has several, those within 0.1 eV of that one were tested too, and some lower ones, as where its prefactor is large. Its rate adds the waiting time over any of them that lengthens the wait by a quarter or more in some method. An untested one may still be the slowest. A rate is along that one way, and counts no time in any minimum but the start. A hop's end may fall further. A single hop may be undone, so these aren't the activation energies of diffusion. Climbing-image nudged elastic bands (NEBs) ran towards the likeliest neighbouring minima. A saddle was sought at each hump, and any that converged was relaxed down both sides, until saddles, or NEBs with no hump, joined the two ends, or a few rounds had run. The lowest hops found are given, with each sort of end in turn. Rates are from harmonic transition-state theory with quantum modes and no thermal expansion, times Skodje and Truhlar's tunnelling factor for a parabolic barrier. A prefactor is one saddle's rate divided by exp(−barrier/kT), so it includes the zero-point energy, which the barrier leaves out. Every method's rate has r²SCAN's prefactor, in which any other mode within 15 cm⁻¹ of zero counts as 15. The modes are the whole cell's, at the lower cutoff. Structures and charges are r²SCAN's. In, Ga and Zn count as bonded to O within 2.65, 2.35 and 2.5 Å, and to H within 2.45, 2.2 and 2.25. A bond to O is broken or made if it passes that by 0.15 Å on both sides. Coordinates are in Å from the O, the vacant site, the H or the middle of two H.", "film's_making": "The film is modelled by 8 cubic, periodic and stoichiometric cells of 168 atoms, with no surface and no hydrogen of their own. A learned potential cooled each from a melt, at 10 K/ps from 1,900 to 700 K, at no pressure. r²SCAN relaxed the cells to zero pressure, though a cube keeps a shear stress of about 1 GPa, and aged them: it put a vacancy (neutral, and +2) or a proton at each O, or a hydride beside each metal atom, relaxed, undid that and relaxed again, and kept any form that was over 0.04 eV lower with no O–O or metal–metal bond. A wider search can still find lower ones. A sputtered or ALD film isn't made so, and its structure may differ.", "known_errors": "At 34 sites r²SCAN's search was repeated with twice the effort and another seed. Of their 50 lowest barriers, 37 stayed within 0.05 eV. The rest moved by a median of 24%, and three several-fold, mostly as the defect began in another form. At the full cutoff and with opposite finite differences, 12 hops' r²SCAN prefactors moved by 0.08 of a decade (root mean square; 20%), but the harmonic approximation itself wasn't tested. Converged again in cells eight times as large, in r²SCAN at the lower cutoff, 61 barriers moved by 0.10 eV (root mean square; 12% of their mean), and most where the defect rearranges the film widely. Nine more had saddles whose filled level lay over r²SCAN's conduction edge or within 0.3 eV of it, and at least four of those ionised. Even with their electrons kept at the defect, the nine fell by 25% on average (17% in HSE06 at those structures), and two by over 75%. At the same structures, 31 r²SCAN barriers differed in VASP by 0.05 eV (root mean square; 6%). Against the RPA at the same structures, 36 barriers of defects with H were on average 12% lower in r²SCAN, and 7 to 8% in HSE06 and DD-PBE0, while HISS's scattered by 12%. For 24 of bare vacancies, the root mean square difference was 5% in HSE06 and DD-PBE0, 10% in r²SCAN and 14% in HISS. ", "lab_check": "We found no measurement of single hops in a film, or of H⁻'s, so only H⁺'s long-range diffusion was tested. For H⁺ in crystalline In₂O₃, HSE06's diffusivity at 450 °C was 6 times the measured one, within our bar of 30 times, but its activation energy was 44% (0.21 eV) too high, which misses our bar of 25%. In amorphous InGaZnO₄, HSE06's diffusivity (a geometric mean of eight cells) was off from four measured ones by a factor of 12 (from the logarithms' root mean square), within the bar of 30, being about 12 times too low at 100 °C and 19 times too high at 400. Its activation energy was 54% (0.44 eV) over the slope through those four, which misses the bar of 25%, and the other methods' were 46 to 68% over. The search was widened after the first comparison, in which HSE06 had a factor of 14 and 61%. The four are from one study, by way of a later paper's figure, of films rich in H whose ratio we took to be 1:1:1, and don't lie on one line: deuterium's slope up to 200 °C is 0.89 eV, and H's from 300 °C is 1.29. In crystalline ZnO, where we set no bar as measured slopes disagree, HSE06's diffusivity at 300 °C was about 85 times two measured ones, which traps may lower. Models of films' anneals and transistors' drift that were built on like calculations have missed their tests against measurements.", "cell": {"atoms": "In42 Ga14 Zn14 O98", "side_Å": 13.01, "film's_density_g/cm³": 6.27}, "site": "cell 1, site 112, an O that was chosen at random, apart from its cell's others", "charges": [{"charge": "+1", "start": {"hydrogen_is": "a hydroxyl", "hydrogen": [{"nearest_O_Å": 0.992, "next_O_Å": 1.63, "between_those_O_Å": 2.56, "nearest_O's_metals": "In at 2.12 Å (7 O), In at 2.18 Å (6 O)", "Bader_charge_e": 0.62}]}, "search": "29 relaxations at neighbouring places, 76 NEBs and 81 saddles", "hops": [{"hop": "the proton moves to another O", "saddles_on_the_way": 2, "at_the_highest": "H turns on its O", "H_moves_Å": [2.11], "film's_change": {"furthest_move": "O by 0.63 Å", "move_over_0.5_Å": "2 O", "bonds_broken": "1 In–O and 1 Zn–O", "bonds_made": "1 In–O"}, "saddle": {"its_unstable_mode_moves_most": "H", "hydrogen": [{"nearest_O_Å": 0.972, "next_O_Å": 2.1, "between_those_O_Å": 2.54, "nearest_O's_metals": "In at 2.26 Å (6 O), Zn at 2.29 Å (5 O), In at 2.31 Å (6 O), In at 2.33 Å (6 O)", "Bader_charge_e": 0.59}], "atoms_within_3.5_Å_of_the_moving_H_xyz": "H 0.00 0.00 0.00; O 0.93 -0.26 -0.05; O -0.95 -0.96 -1.61; O -0.81 1.79 1.06; In 0.78 0.16 -2.34; In 0.98 -1.23 1.99; Ga -1.10 2.53 -0.60; O -0.70 1.71 -2.21; In 2.80 0.96 0.55; O -1.05 -0.96 2.67; Zn 1.93 -2.29 -0.46; O 1.69 0.77 2.47; In -2.83 0.98 1.44; O 2.63 1.10 -1.74; O -2.82 1.80 -0.52; O 3.03 -1.17 1.06; O 0.92 -3.12 1.06; In -2.52 0.15 -2.36", "imaginary_wavenumber_cm⁻¹": 294}, "end": {"hydrogen_is": "a hydroxyl", "hydrogen": [{"nearest_O_Å": 1.022, "next_O_Å": 1.51, "between_those_O_Å": 2.53, "nearest_O's_metals": "In at 2.14 Å (5 O), In at 2.21 Å (6 O), In at 2.22 Å (6 O)", "Bader_charge_e": 0.62}]}, "end_over_the_start_eV": {"r²SCAN": 0.01, "HSE06": 0.05, "DD-PBE0": 0.05, "HISS": 0.06, "HSE06, relaxed": 0.05}, "barrier_eV": {"r²SCAN": 0.28, "HSE06": 0.29, "DD-PBE0": 0.29, "HISS": 0.29, "HSE06, relaxed": 0.29}, "barrier's_range_across_methods": {"eV": 0.01, "percent_of_their_mean": 4}, "zero-point_change_eV": 0.0, "rates": {"100 °C": {"prefactor_THz": 5.8, "log10_of_the_rate_per_second": {"r²SCAN": 9.0, "HSE06": 8.8, "DD-PBE0": 8.8, "HISS": 8.8, "HSE06, relaxed": 8.8}, "range_in_decades": 0.2, "H's_rate_over_D's": 1.2}, "250 °C": {"prefactor_THz": 6.6, "log10_of_the_rate_per_second": {"r²SCAN": 10.1, "HSE06": 10.0, "DD-PBE0": 10.0, "HISS": 10.0, "HSE06, relaxed": 10.0}, "range_in_decades": 0.1, "H's_rate_over_D's": 1.2}, "400 °C": {"prefactor_THz": 7.2, "log10_of_the_rate_per_second": {"r²SCAN": 10.7, "HSE06": 10.7, "DD-PBE0": 10.7, "HISS": 10.7, "HSE06, relaxed": 10.7}, "range_in_decades": 0.1, "H's_rate_over_D's": 1.2}}}, {"hop": "the proton moves to another O", "saddles_on_the_way": 1, "H_moves_Å": [2.19], "film's_change": {"furthest_move": "O by 0.66 Å", "move_over_0.5_Å": "2 O", "bonds_broken": "1 In–O and 1 Ga–O", "bonds_made": "1 In–O"}, "saddle": {"its_unstable_mode_moves_most": "H", "hydrogen": [{"nearest_O_Å": 1.224, "next_O_Å": 1.24, "between_those_O_Å": 2.42, "nearest_O's_metals": "In at 2.14 Å (5 O), In at 2.18 Å (5 O), In at 2.22 Å (6 O)", "Bader_charge_e": 0.58}], "atoms_within_3.5_Å_of_the_moving_H_xyz": "H 0.00 0.00 0.00; O -0.27 -1.16 -0.28; O 0.50 1.13 -0.11; In 1.12 -0.27 -1.75; In -2.15 -0.96 0.73; In 1.05 -1.93 1.28; O -0.65 -1.10 2.27; In -0.95 2.32 -1.02; O -0.61 0.71 -2.59; O -2.62 1.00 0.05; O 2.44 -1.36 -0.32; In 2.33 2.33 -0.65", "imaginary_wavenumber_cm⁻¹": 1044}, "end": {"hydrogen_is": "a hydroxyl", "hydrogen": [{"nearest_O_Å": 1.0, "next_O_Å": 1.71, "between_those_O_Å": 2.64, "nearest_O's_metals": "In at 2.20 Å (5 O), In at 2.26 Å (5 O), In at 2.32 Å (6 O)", "Bader_charge_e": 0.58}]}, "end_over_the_start_eV": {"r²SCAN": 0.98, "HSE06": 0.92, "DD-PBE0": 0.92, "HISS": 0.87, "HSE06, relaxed": 0.92}, "barrier_eV": {"r²SCAN": 1.15, "HSE06": 1.12, "DD-PBE0": 1.13, "HISS": 1.13, "HSE06, relaxed": 1.12}, "barrier's_range_across_methods": {"eV": 0.03, "percent_of_their_mean": 3}, "zero-point_change_eV": -0.08, "rates": {"100 °C": {"prefactor_THz": 68.0, "log10_of_the_rate_per_second": {"r²SCAN": -1.7, "HSE06": -1.3, "DD-PBE0": -1.4, "HISS": -1.5, "HSE06, relaxed": -1.3}, "range_in_decades": 0.4, "H's_rate_over_D's": 3.8}, "250 °C": {"prefactor_THz": 26.0, "log10_of_the_rate_per_second": {"r²SCAN": 2.3, "HSE06": 2.6, "DD-PBE0": 2.5, "HISS": 2.5, "HSE06, relaxed": 2.6}, "range_in_decades": 0.3, "H's_rate_over_D's": 2.6}, "400 °C": {"prefactor_THz": 16.0, "log10_of_the_rate_per_second": {"r²SCAN": 4.6, "HSE06": 4.8, "DD-PBE0": 4.8, "HISS": 4.7, "HSE06, relaxed": 4.8}, "range_in_decades": 0.2, "H's_rate_over_D's": 2.2}}}, {"hop": "the proton moves to another O", "saddles_on_the_way": 1, "at_the_highest": "H turns on its O", "H_moves_Å": [2.87], "film's_change": {"furthest_move": "In by 0.64 Å", "move_over_0.5_Å": "1 In and 2 O", "bonds_broken": "1 In–O", "bonds_made": "2 In–O"}, "saddle": {"its_unstable_mode_moves_most": "H", "hydrogen": [{"nearest_O_Å": 0.982, "next_O_Å": 1.97, "between_those_O_Å": 2.61, "nearest_O's_metals": "Zn at 2.04 Å (5 O), In at 2.14 Å (6 O), In at 2.29 Å (5 O)", "Bader_charge_e": 0.59}], "atoms_within_3.5_Å_of_the_moving_H_xyz": "H 0.00 0.00 0.00; O 0.83 -0.40 0.35; O -1.73 -0.89 0.28; In -0.15 -2.14 -0.77; In 1.26 1.40 1.43; O -0.63 1.28 -1.97; Zn 2.28 0.27 -0.93; Ga -2.01 0.12 1.77; O 1.44 2.23 -0.53; O 1.20 -1.22 -2.14; O -0.81 1.55 2.14; O -1.62 -1.81 -2.31; In -0.35 -0.23 -3.38; O 0.11 -2.33 2.52", "imaginary_wavenumber_cm⁻¹": 135}, "end": {"hydrogen_is": "a hydroxyl", "hydrogen": [{"nearest_O_Å": 0.995, "next_O_Å": 1.71, "between_those_O_Å": 2.69, "nearest_O's_metals": "Ga at 2.13 Å (5 O), In at 2.17 Å (6 O), Zn at 2.23 Å (5 O), In at 2.62 Å (6 O)", "Bader_charge_e": 0.6}]}, "end_over_the_start_eV": {"r²SCAN": 0.91, "HSE06": 0.94, "DD-PBE0": 0.95, "HISS": 1.01, "HSE06, relaxed": 0.93}, "barrier_eV": {"r²SCAN": 1.16, "HSE06": 1.15, "DD-PBE0": 1.14, "HISS": 1.13, "HSE06, relaxed": 1.14}, "barrier's_range_across_methods": {"eV": 0.04, "percent_of_their_mean": 3}, "zero-point_change_eV": 0.03, "rates": {"100 °C": {"prefactor_THz": 2.5, "log10_of_the_rate_per_second": {"r²SCAN": -3.3, "HSE06": -3.1, "DD-PBE0": -3.1, "HISS": -2.8, "HSE06, relaxed": -3.0}, "range_in_decades": 0.5, "H's_rate_over_D's": 0.9}, "250 °C": {"prefactor_THz": 3.4, "log10_of_the_rate_per_second": {"r²SCAN": 1.3, "HSE06": 1.5, "DD-PBE0": 1.5, "HISS": 1.7, "HSE06, relaxed": 1.5}, "range_in_decades": 0.4, "H's_rate_over_D's": 1.0}, "400 °C": {"prefactor_THz": 4.0, "log10_of_the_rate_per_second": {"r²SCAN": 3.9, "HSE06": 4.0, "DD-PBE0": 4.0, "HISS": 4.2, "HSE06, relaxed": 4.1}, "range_in_decades": 0.3, "H's_rate_over_D's": 1.0}}}], "notes": ["It also shifts to and from a neighbouring place, over less than 0.2 eV and with too low a barrier back to count as a hop."]}, {"charge": "−1", "start": {"hydrogen_is": "H on metal", "hydrogen": [{"nearest_O_Å": 2.617, "its_metals": "In at 1.82 Å (4 O), In at 2.17 Å (6 O)", "Bader_charge_e": -0.45}]}, "search": "22 relaxations at neighbouring places, 11 NEBs and 15 saddles", "ionising": "It can give electrons to the conduction band, as it becomes a hydroxyl. In r²SCAN the lowest such way found has its top 1.15 eV over the start. That is only an upper bound, and has no rate, since the band lies well over its true edge at this k-point. That way is lower than any hop that was found at this charge, so in r²SCAN it would probably ionise first.", "hops": [{"hop": "H moves among the metals", "saddles_on_the_way": 1, "H_moves_Å": [3.53], "film's_change": {"furthest_move": "O by 1.88 Å", "move_over_0.5_Å": "3 O", "bonds_broken": "1 In–O, 2 Ga–O and 1 Zn–O", "bonds_made": "2 In–O and 1 Ga–O"}, "saddle": {"its_unstable_mode_moves_most": "H", "hydrogen": [{"nearest_O_Å": 2.297, "its_metals": "Ga at 1.82 Å (4 O), In at 2.17 Å (5 O)", "Bader_charge_e": -0.42}], "atoms_within_3.5_Å_of_the_moving_H_xyz": "H 0.00 0.00 0.00; Ga -0.27 1.69 -0.61; In -1.63 0.19 1.42; O 1.98 -1.14 -0.23; O -0.34 1.90 1.26; O -2.04 0.99 -0.60; O -0.27 -1.80 -1.66; O 0.07 0.97 -2.42; In 1.46 -0.62 -2.14; O -0.35 -1.51 2.51; In -1.74 -0.55 -2.42; In 1.64 -1.90 1.72; O 2.39 0.11 2.26; In 1.46 2.11 2.26", "imaginary_wavenumber_cm⁻¹": 439}, "end": {"hydrogen_is": "H on metal", "hydrogen": [{"nearest_O_Å": 2.405, "its_metals": "Ga at 1.60 Å (4 O), In at 2.17 Å (5 O)", "Bader_charge_e": -0.44}]}, "end_over_the_start_eV": {"r²SCAN": 0.84, "HSE06": 0.78, "DD-PBE0": 0.77, "HISS": 0.67, "HSE06, relaxed": 0.76}, "barrier_eV": {"r²SCAN": 1.8, "HSE06": 1.84, "DD-PBE0": 1.85, "HISS": 1.97, "HSE06, relaxed": 1.82}, "barrier's_range_across_methods": {"eV": 0.17, "percent_of_their_mean": 9}, "zero-point_change_eV": -0.04, "rates": {"100 °C": {"prefactor_THz": 47.0, "log10_of_the_rate_per_second": {"HSE06": -11.1, "DD-PBE0": -11.3, "HISS": -12.9, "HSE06, relaxed": -10.9}, "range_in_decades": 2.0, "H's_rate_over_D's": 1.5}, "250 °C": {"prefactor_THz": 40.0, "log10_of_the_rate_per_second": {"HSE06": -4.1, "DD-PBE0": -4.2, "HISS": -5.3, "HSE06, relaxed": -3.9}, "range_in_decades": 1.4, "H's_rate_over_D's": 1.4}, "400 °C": {"prefactor_THz": 37.0, "log10_of_the_rate_per_second": {"HSE06": -0.2, "DD-PBE0": -0.3, "HISS": -1.2, "HSE06, relaxed": 0.0}, "range_in_decades": 1.1, "H's_rate_over_D's": 1.3}}, "notes": ["At the saddle, in r²SCAN, the highest filled level lies over the conduction edge or within 0.3 eV of it, so in a larger cell the band may take its electrons."]}, {"hop": "H moves among the metals", "saddles_on_the_way": 1, "H_moves_Å": [3.57], "film's_change": {"furthest_move": "O by 1.76 Å", "move_over_0.5_Å": "2 O", "bonds_broken": "1 In–O and 1 Ga–O", "bonds_made": "3 In–O and 1 Zn–O"}, "saddle": {"its_unstable_mode_moves_most": "H", "hydrogen": [{"nearest_O_Å": 1.883, "its_metals": "In at 1.73 Å (5 O), In at 2.39 Å (5 O)", "Bader_charge_e": -0.31}], "atoms_within_3.5_Å_of_the_moving_H_xyz": "H 0.00 0.00 0.00; In 1.07 0.91 -1.01; O -1.60 -0.83 0.54; In -2.05 0.32 -1.20; O 2.54 -0.30 -0.03; O -0.93 2.16 -1.02; In -0.40 -2.41 1.08; O 1.28 -0.77 -2.51; O 0.53 2.85 1.36; In -2.84 0.09 1.85; O -1.92 -1.27 -2.56; In 2.62 -1.90 -1.27", "imaginary_wavenumber_cm⁻¹": 208}, "end": {"hydrogen_is": "H on metal", "hydrogen": [{"nearest_O_Å": 2.361, "its_metals": "In at 1.86 Å (6 O), In at 1.95 Å (5 O)", "Bader_charge_e": -0.44}]}, "end_over_the_start_eV": {"r²SCAN": 1.1, "HSE06": 1.02, "DD-PBE0": 1.01, "HISS": 0.97, "HSE06, relaxed": 1.01}, "barrier_eV": {"r²SCAN": 1.98, "HSE06": 1.79, "DD-PBE0": 1.79, "HISS": 1.65, "HSE06, relaxed": 1.76}, "barrier's_range_across_methods": {"eV": 0.33, "percent_of_their_mean": 18}, "zero-point_change_eV": 0.05, "rates": {"100 °C": {"prefactor_THz": 15.0, "log10_of_the_rate_per_second": {"HSE06": -11.0, "DD-PBE0": -11.0, "HISS": -9.2, "HSE06, relaxed": -10.7}, "range_in_decades": 1.8, "H's_rate_over_D's": 1.2}, "250 °C": {"prefactor_THz": 21.0, "log10_of_the_rate_per_second": {"HSE06": -3.9, "DD-PBE0": -3.9, "HISS": -2.6, "HSE06, relaxed": -3.7}, "range_in_decades": 1.3, "H's_rate_over_D's": 1.2}, "400 °C": {"prefactor_THz": 25.0, "log10_of_the_rate_per_second": {"HSE06": 0.0, "DD-PBE0": 0.0, "HISS": 1.0, "HSE06, relaxed": 0.2}, "range_in_decades": 1.0, "H's_rate_over_D's": 1.2}}, "notes": ["At the saddle, in r²SCAN, the highest filled level lies over the conduction edge or within 0.3 eV of it, so in a larger cell the band may take its electrons."]}]}], "note_on_the_runs": "A run of rough relaxations has up to four, with the time of all and the steps of the longest.", "run_times": ["rough r²SCAN relaxations of a search, in our DFT code, 15 runs (169 atoms): 89 to 696 s each on 8 vCPUs (AMD EPYC).", "rough r²SCAN bands, with their saddles and descents, in our DFT code, 87 runs (169 atoms): 105 to 2,868 s each on 8 vCPUs (AMD EPYC, Intel Xeon).", "r²SCAN saddle search and single point, in our DFT code, 6 runs (169 atoms): 321 to 525 s each on 8 vCPUs (AMD EPYC, Intel Xeon).", "single points in HSE06, DD-PBE0, HISS, with the search for lower states, in our DFT code, 10 runs (169 atoms): 38 to 116 s each on one H200.", "HSE06 saddle search and single point, in our DFT code, 5 runs (169 atoms): 28 to 50 s each on one H200.", "r²SCAN relaxation and single point, in our DFT code, 5 runs (169 atoms): 231 to 267 s each on 8 vCPUs (AMD EPYC, Intel Xeon).", "HSE06 relaxation and single point, in our DFT code, 5 runs (169 atoms): 21 to 28 s each on one H200.", "the whole cell's rough r²SCAN force constants, by finite differences, in our DFT code, 7 runs (169 atoms): 158 to 221 s each on one H200."]}